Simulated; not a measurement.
{"formula": "Y6ZnBi2", "space_group": "P-62m", "property": "plasma frequency and Fermi velocity", "method": {"name": "r²SCAN+rVV10", "program": "The DFT code and BoltzTraP2 26.3.1", "known_error": "In our tests on 28 metals, its plasma frequencies missed the measured ones by 13% in the median and were mostly too high, most of all in the magnets Fe and FeSn, at 1.7 and 2.6 times the measured."}, "notes": ["BoltzTraP2 interpolated the bands from 80 irreducible k-points. The sums over the Fermi surface are at 300 K, without spin–orbit coupling. The plasma frequency is Drude's, unscreened. All electrons are taken to have one mean free path λ, which isn't calculated. Correlations that make electrons heavier are left out.", "These are the figures of the magnetic order that is given, and can change much with that order.", "The remaining notes are on the crystal's structure and ground state.", "r²SCAN+rVV10 can give a metal moments that are too large, or that the real one lacks, and can choose the wrong order."], "values": {"plasma_frequency_eV": 1.77, "rms_fermi_velocity_1e5_m_per_s": 3.07, "resistivity_times_mean_free_path_1e-16_ohm_m2": 51.2, "lowest_plasma_frequency_eV": 1.22, "highest_plasma_frequency_eV": 2.53, "resistivity_times_mean_free_path_along_best_axis_1e-16_ohm_m2": 25.0, "resistivity_times_mean_free_path_along_worst_axis_1e-16_ohm_m2": 108, "spin_polarisation_of_current_percent": 77}, "structure": {"cell": {"a": 8.295, "c": 4.316}, "sites": [["Y", "3f", 0.4071, 0, 0], ["Y", "3g", 0.7604, 0, 0.5], ["Zn", "1a", 0, 0, 0], ["Bi", "2d", "1/3", "2/3", 0.5]], "relaxed_in": "r²SCAN+rVV10", "starting_structure": "a calculated one from the Alexandria database"}, "ground_state": {"method": "r²SCAN+rVV10", "program": "dft", "energy_above_hull_meV_per_atom": 0, "magnetic_order": "ferromagnetic"}, "notes_on_the_results": {"notes": ["The plasma frequency is 1.22 eV in the ab plane and 2.53 along c, with a root mean square of 1.77.", "The resistivity times λ is 108 × 10⁻¹⁶ Ω m² in the ab plane and 25.0 along c, with a harmonic mean of 51.2.", "The mean plasma frequency is 1.66 eV for the majority spin and 0.60 eV for the minority spin, which add in squares. In these sums the two spins have 0.28 and 0.09 states per eV and atom, with root-mean-square velocities of 3.31 and 2.12 × 10⁵ m/s. With one relaxation time, the current's spin polarisation is 77%, in favour of the majority spin."]}, "run_times": {"this_property": ["r²SCAN+rVV10 single point with band energies, 3 runs (9 atoms, 432 k-points, spin-polarised): from 21 s (bands at 42 k-points) to 60 s (bands at 320 k-points) on 16 vCPUs (AMD EPYC), summing to 1.8 min.", "BoltzTraP2, band interpolation and Boltzmann transport, 2 runs (9 atoms, 11 bands): 5 s (42 irreducible k-points) and 5 s (80 irreducible k-points) on 4 vCPUs (AMD EPYC).", "Together these used 29 vCPU-minutes."]}}